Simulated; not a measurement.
{"formula": "K3Pr2TmTe6", "space_group": "C2/m", "property": "band gap", "method": {"name": "HSE06, without phonons or spin–orbit coupling, but for the values that name the coupling", "program": "our DFT code", "known_error": "In our tests on six semiconductors with 4f electrons in the core, HSE06's gap was narrower than the measured one, mostly an edge of absorption, by 0.35 eV on average and by up to 0.6."}, "notes": ["HSE06's band edges were sought on its k-mesh, at points where the ground state's bands lie at or near their edges, and where its own levels pointed to a narrower gap. So a place that symmetry doesn't fix is usually taken from those bands, and is only rough.", "Real 4f levels can lie within the gap, and absorb light below it.", "Coordinates of k are in the reciprocal axes of the conventional cell.", "The remaining notes are on the crystal's structure and ground state.", "Pr and Tm are calculated as trivalent, with their 4f electrons held in the core, so those moments and levels are left out. Their PAW files are pslibrary's, regenerated with an added f projector that was set by agreement with VASP.", "Tm's empty 4f level may really lie below the conduction band, and narrow the gap.", "The ground state's values with spin–orbit coupling are our DFT code's without it, plus the changes that VASP finds in r²SCAN, since our DFT code can't add it with our PAW files that hold 4f electrons in the core."], "caution": "The crystal's structure or ground state is in some doubt; see the notes after the results.", "structure": {"cell": {"a": 7.876, "b": 13.644, "c": 8.523, "beta": 107.98}, "sites": [["K", "2a", 0, 0, 0], ["K", "4g", 0, 0.3293, 0], ["Pr", "4h", 0, 0.1661, 0.5], ["Tm", "2d", 0, 0.5, 0.5], ["Te", "4i", 0.2517, 0, 0.7169], ["Te", "8j", 0.2323, 0.3394, 0.7155]], "relaxed_in": "r²SCAN+rVV10", "starting_structure": "a calculated one from the Alexandria database"}, "values": {"band_gap_eV": 1.89, "gap_type": "indirect", "valence_top_at": "Γ", "conduction_bottom_at": "zone-boundary point k = (0, 1, 0)", "least_direct_gap_eV": 2.48, "least_direct_gap_at": "near k = (0, 0.84, 0)", "band_gap_with_spin_orbit_eV": 1.6, "least_direct_gap_with_spin_orbit_eV": 2.36}, "ground_state": {"method": "r²SCAN+rVV10", "program": "our DFT code", "energy_above_hull_meV_per_atom": 5, "band_gap_eV": 1.53, "band_gap_with_spin_orbit_eV": 1.24, "magnetic_order_without_4f_moments": "none"}, "notes_on_the_results": {"notes": ["The gap with spin–orbit coupling is HSE06's, less the 0.29 eV that the coupling takes from the gap in VASP's r²SCAN on this structure. That is only an estimate, and may be too wide, since VASP's band edges weren't searched for. The least direct gap with it is estimated in the same way. The coupling can't be added in our DFT code, since our PAW files with 4f electrons in the core are only scalar-relativistic.", "The remaining notes are on the crystal's structure and ground state.", "The ground state's band edges weren't searched for again with spin–orbit coupling, so its gap with that may be too wide."]}, "run_times": {"this_property": ["Our DFT code, HSE06 single point with band energies (12 atoms, 3×3×3 k-mesh, bands at 8 k-points): 7.0 min on 16 vCPUs (Intel Xeon)."]}}